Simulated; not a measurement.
{"formula": "NiSi2", "space_group": "Cmce", "property": "surface energy and work function", "of": {"face": "(2 0 1)", "termination": "Si, with Ni2Si2 at 0.35 Å beneath it as cut"}, "method": {"name": "r²SCAN on a slab", "program": "dft", "known_error": "In our r²SCAN tests, work functions were 0.2 eV too low on average and up to 0.7 (37 faces of 16 crystals), and five elements' mean surface energies within 21% of measurement; compounds' are untested."}, "notes": ["The slab has no spin, so any moment that Ni would take up at the face is left out.", "The surface stress is rough: in our test on one face of a metal, it went from 0.8 to 1.9 N/m with the mesh and the thickness.", "The cut breaks 19.6 Ni–Si (2.32 to 2.41 Å), 12.3 Si–Si (2.40 to 2.63 Å) and 2.5 Ni–Ni (2.44 Å) bonds per nm², for the two new faces together.", "The slab is bare and stoichiometric. A learned potential (PET-OMat) chose its cut and starting positions, from which r²SCAN relaxed it. A reconstruction may have been missed, and no other thickness was tried."], "values": {"surface_energy_J_per_m2": 1.14, "work_function_eV": 4.8, "tensile_surface_stress_averaged_over_directions_N_per_m": 3.5, "outer_atoms_move_out_from_slab_middle_A": {"Si": -0.14}}, "measured": ["Measured on NiSi2 (Fm-3m): work function 5.03 eV."], "structure": {"cell": {"a": 10.132, "b": 5.471, "c": 5.469}, "sites": [["Ni", "8d", 0.1206, 0, 0], ["Si", "8e", 0.25, 0.2435, 0.25], ["Si", "8f", 0, 0.1545, 0.344]], "relaxed_in": "r²SCAN", "starting_structure": "a calculated one from the Alexandria database", "slab": {"atoms": 36, "thickness_A": 11.1, "surface_cell": {"a": 5.47, "b": 7.94, "gamma": 69.9}}}, "ground_state": {"method": "r²SCAN", "program": "dft", "energy_above_hull_meV_per_atom": 76, "magnetic_order": "none"}, "notes_on_the_results": {"notes": ["The remaining notes are on the crystal's structure and ground state.", "The crystal lies 76 meV per atom above another structure of this formula, a measured one (COD 1537763) in space group Fm-3m."]}, "run_times": {"this_property": ["The learned potential PET-OMat, first guess at the structure, which DFT may not use (12 atoms): 9 s on 4 vCPUs (Intel Xeon).", "The learned potential PET-OMat, screening and relaxations of candidate slabs, 4 runs (at most 112 atoms): from 45 s (1 face) to 4.0 min (14 faces) on 16 vCPUs, summing to 6.6 min.", "r²SCAN relaxation in a fixed cell, 5 runs (cell with vacuum, 5 steps): from 29 s (24 atoms, 49 k-points) to 64 s (48 atoms, 28 k-points) on 16 vCPUs (AMD EPYC), summing to 3.5 min.", "r²SCAN single point, 10 runs: from 12 s (12 atoms, 1,200 k-points) to 2.0 min (48 atoms, 60 k-points, cell with vacuum) on 16 vCPUs (AMD EPYC), summing to 7.0 min.", "Together these used 4.6 vCPU-hours.", "These runs were for 5 cuts of its faces together."]}}